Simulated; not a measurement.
{"molecule": "SnMe3(OiPr)", "what": "The cross section and rate for the ionisation of isopropoxotrimethyltin by electrons, with its polarisability, in the gas", "formula": "C6H16OSn", "ligands": {"Me": "methyl", "OiPr": "isopropoxo"}, "about": "Each species is calculated as one molecule in vacuum, in its lowest form found. Molecules are chosen to fill series, and some have never been made.", "series": ["The ions of MMe3(OiPr), in the gas", "The ions of Sn(OiPr)X3, in the gas", "The ions of SnMe3X, in the gas"], "method": {"structure": "The lowest form found of the neutral, a singlet, from starts that the learned potential OrbMol-v2 proposed. It was relaxed in ωB97X-D3(BJ), in PySCF.", "cross_section": "The binary-encounter-Bethe (BEB) model of Kim and Rudd (Phys. Rev. A 50, 3954), a formula with no fitted constant, on the binding and kinetic energies of Hartree–Fock orbitals from PySCF 2.15.1. Those are in def2-TZVP. The level with the largest share (72%) of the orbital that ωB97X-D3(BJ)'s ion lacks is moved to ωB97M-V's vertical ionisation energy, as is any that lies above that, and the others keep Hartree–Fock's energies, which are often too deep. The rates depend strongly on those levels, so they're rougher than the peak. It's the total over all the ions that a collision gives, but leaves out excitation followed by autoionisation. Orbitals of like energies are listed together. Atoms beyond Ne have that basis uncontracted, and SBKJC core potentials, after Huo and Kim (Chem. Phys. Lett. 319, 576). Ionisation from those cores is left out.", "on_G₀W₀'s_levels": "The same sum, on ωB97X-D3(BJ)'s orbitals in that basis, with their binding energies from PySCF's G₀W₀ (density-fitted, by analytic continuation), and with no level moved. Each estimates a band of the photoelectron spectrum, without spin–orbit coupling, though beyond about 20 eV a real band often breaks up into satellites. Levels that DFT puts deeper than 40 eV only keep DFT's energies, and are marked so. A level's make-up is Löwdin's, in the free atoms' orbitals.", "dipole_and_polarisability": "ωB97M-V without its VV10 term, in PySCF, with all electrons in x2c-TZVPPall and diffuse functions. The polarisability is the electronic part alone, from the dipole in small static fields."}, "checks_against_measurements": ["On 13 measured peak cross sections of main-group molecules (etchants, CO2 and halides of Si, Ga, Ge and Sn), BEB on Hartree–Fock's levels is off by a mean of 1.54 Å² (20.6%), and it misses the limits that were set beforehand (20% in values, 50% in their differences, and 85% of those with the right sign). Its mean signed error is -9.8%, and its largest is 3.71 Å². Its differences between related molecules are 38% off, and 10 of the 11 that are clearly not zero have the right sign. On those 13, BEB on G₀W₀'s levels is off by 22.7%, and misses the limits too. On 7 more (alcohols, oxides of nitrogen and C2H2), which are too few to judge, the two are off by 12.5% and 20.6%, or 16.1% and 19.5% with a rough value for SiMe4.", "The rates, and the cross sections away from the peak, aren't checked.", "On 240 measured photoelectron bands up to 20 eV, of 50 small closed-shell molecules with no metal (matched in order), G₀W₀ is off by a mean of 0.24 eV (1.6%) and at most 1.0 eV, which passes the limit of 3% that was set beforehand. On 58 measured first bands of closed shells, many with heavy atoms, G₀W₀ is off by a mean of 0.15 eV (1.3%) and at most 0.5 eV, which passes the limit of 3% that was set beforehand. Radicals' aren't checked.", "On 16 measured polarisabilities (of hydrides, halides, three metallocenes and OsO4), ωB97M-V is off by a mean of 0.31 Å³ (3.6%), which passes the limit of 6% that was set beforehand, as do its trends. It had no case like this one, so this counts as unchecked."], "vertical_ionisation_energy_eV": {"ωB97M-V": 8.95, "PBE0-D3(BJ)": 8.63, "r²SCAN-D4": 8.43, "B2GP-PLYP-D3(BJ)": 9.04}, "Hartree–Fock_orbitals_[binding_eV,kinetic_eV,electrons]": [[10.4, 38.6, 2, "moved to the ionisation energy"], [10.8, 31.8, 2], [11.4, 41.0, 4], [13.4, 34.5, 4], [13.9, 40.0, 2], [14.3, 27.1, 2], [14.9, 26.1, 8], [15.1, 25.1, 4], [15.4, 24.0, 2], [16.2, 31.5, 2], [16.5, 29.5, 2], [17.9, 30.5, 2], [21.0, 38.5, 2], [25.1, 33.4, 6], [25.7, 30.2, 2], [27.7, 40.2, 2], [35.1, 66.8, 2], [305.3, 436.0, 12], [558.0, 794.5, 2]], "BEB_cross_section_Å²": {"10 eV": 0.162, "12 eV": 0.707, "15 eV": 2.28, "20 eV": 7.27, "30 eV": 14.5, "50 eV": 20.6, "70 eV": 21.9, "100 eV": 21.4, "200 eV": 16.9, "500 eV": 9.87, "1000 eV": 5.97}, "its_peak": {"eV": 74, "Å²": 22.0}, "BEB_rate_coefficient_for_Maxwellian_electrons_m³_per_s": {"kT = 2 eV": {"value": 4.4e-16, "with_the_methods'_highest_and_lowest_ionisation_energies": [4.3e-16, 5.3e-16]}, "kT = 3 eV": {"value": 3.7e-15, "with_the_methods'_highest_and_lowest_ionisation_energies": [3.6e-15, 4.1e-15]}, "kT = 5 eV": {"value": 2.6e-14, "with_the_methods'_highest_and_lowest_ionisation_energies": [2.6e-14, 2.7e-14]}, "kT = 10 eV": {"value": 1.4e-13, "with_the_methods'_highest_and_lowest_ionisation_energies": [1.4e-13, 1.5e-13]}}, "on_G₀W₀'s_levels": {"G₀W₀_levels_[binding_eV,kinetic_eV,electrons,make-up]": [[9.3, 51.8, 2, "58% O 2p, 29% C 2p"], [9.9, 48.9, 2, "50% O 2p, 33% C 2p"], [10.5, 30.8, 4, "62% C 2p"], [12.5, 34.3, 4, "51% C 2p, 32% H 1s"], [12.7, 40.8, 2, "46% C 2p, 30% O 2p"], [13.6, 27.7, 2, "59% C 2p, 38% H 1s"], [14.0, 26.8, 8, "60% C 2p, 36% H 1s"], [14.3, 25.5, 6, "59% C 2p, 32% H 1s"], [14.9, 30.3, 2, "54% C 2p, 22% H 1s"], [15.3, 27.6, 2, "62% C 2p, 20% H 1s"], [16.4, 29.6, 2, "45% C 2p, 24% O 2p"], [18.9, 39.5, 2, "28% H 1s, 27% C 2s"], [22.1, 34.3, 6, "51% C 2s, 37% H 1s"], [22.5, 30.6, 2, "50% C 2s, 36% H 1s"], [24.0, 41.7, 2, "50% C 2s, 22% H 1s"], [29.5, 66.1, 2, "60% O 2s"], [279.4, 435.5, 12, "99% C 1s", "DFT's"], [521.7, 793.9, 2, "100% O 1s", "DFT's"]], "BEB_cross_section_Å²": {"10 eV": 0.085, "12 eV": 0.881, "15 eV": 3.2, "20 eV": 8.98, "30 eV": 17.1, "50 eV": 23.4, "70 eV": 24.6, "100 eV": 23.7, "200 eV": 18.6, "500 eV": 10.8, "1000 eV": 6.5}, "its_peak": {"eV": 72, "Å²": 24.6}, "BEB_rate_coefficient_for_Maxwellian_electrons_m³_per_s": {"kT = 2 eV": 5.4e-16, "kT = 3 eV": 4.6e-15, "kT = 5 eV": 3.2e-14, "kT = 10 eV": 1.7e-13}, "agreement": "Its first level, at 9.34 eV, is 4% above ωB97M-V's vertical ionisation energy. Its peak is 12% above that on Hartree–Fock's levels, and its rate at kT = 3 eV is 25% above theirs."}, "in_ωB97M-V": {"dipole_moment_D": 1.81, "mean_polarisability_Å³": 17.8}, "atoms_in_ωB97X-D3(BJ)_Å": "Sn 0.000 0.000 0.000; C 1.548 -1.450 0.174; H 1.145 -2.467 0.051; H 2.040 -1.385 1.155; H 2.303 -1.277 -0.607; C -1.199 0.133 1.755; H -0.575 0.306 2.644; H -1.761 -0.802 1.904; H -1.919 0.959 1.664; C -1.130 -0.247 -1.778; H -1.598 -1.242 -1.817; H -0.472 -0.133 -2.653; H -1.918 0.518 -1.834; C 1.622 3.942 0.312; C 1.184 2.582 0.845; C 2.272 1.934 1.702; O 0.847 1.769 -0.264; H 1.854 4.637 1.135; H 0.824 4.381 -0.305; H 2.519 3.827 -0.317; H 0.289 2.735 1.486; H 2.560 2.584 2.544; H 1.930 0.975 2.126; H 3.166 1.736 1.089", "run_times": ["ωB97X-D3(BJ) relaxations of a neutral species, with its vibrations, and its single points in four functionals and with spin–orbit coupling, and its ions at that structure, its Hartree–Fock orbitals and its dipole in small fields, in PySCF (24 atoms): 1,160 s on 8 vCPUs (AMD EPYC).", "ωB97X-D3(BJ) single points of a neutral and its cation, with the neutral's Hartree–Fock orbitals and G0W0 levels, in PySCF (24 atoms): 219 s on 8 vCPUs (AMD EPYC)."]}